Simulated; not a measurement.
{"material": "amorphous Ti₄₇Zr₂₇Ni₂₆", "nominal_atomic_percent": {"Ni": 26.0, "Ti": 47.0, "Zr": 27.0}, "how_its_cells_were_made": "The learned potential PET-MAD-S 1.6 cooled 6 melts of about 100 atoms (starting temperature 1600 to 1900 K) at 13 to 15 K/ps, with its pressure corrected to DFT's, to 45% of their starting temperature, and then to 300 K in a few ps. VASP, in r²SCAN at one k-point, without spin, then relaxed each glass's atoms and volume at 0 K. So fast a quench leaves more disorder than a real glass has, and the composition may really crystallise or unmix.", "cells": 6, "density": {"method": "The volume that VASP's r²SCAN gave after the learned potential's quench.", "known_error": "Against 31 measured amorphous metals it was 3% high on average, and its root-mean-square error in a change was 9%.", "g_per_cm3": 6.1}, "resistivity": {"method": "Calculated by the Kubo–Greenwood formula, in r²SCAN without spin, by our plane-wave PAW DFT code, at 500 eV on a shifted 3×3×3 mesh. The formula's delta function is broadened to a half-width of 0.1 eV at 1/e of its height. The cells' conductivities are averaged over the axes and then over the cells. The structure is VASP's relaxed one, with no thermal motion, so the temperature enters only by the Fermi function. Spin–orbit coupling, localisation beyond the cell, and a real sample's impurities, voids and surfaces are left out.", "known_error": "It narrowly missed our bar on 93 measured amorphous metals with under 40% of Mn, Fe and Co. It was about 10% low on average, and the root-mean-square error of the logarithm was 26% (32% among films), against 53% for one constant. By a split made afterwards, the 71 that are based on transition metals give 21% against 28%, with 83% of clearly different pairs in the right order, where our bar is 85%. All ten that measure over 300 µΩ cm came out at 0.4 to 0.7 of that. Only one of the 93 held nitrogen, and none was a boride or phosphide of an early transition metal.", "numerical_tests": "In tests on other cells, a 4×4×4 mesh moved seven resistivities by −2 to +7%. In PBEsol, 200 atoms moved three glasses' by about 1%, and raised a better conductor's by 19%. Our own sum on VASP's matrix elements agreed within 3% in three cells, in r²SCAN and PBEsol.", "cautions": ["Some of these results are doubtful; see the notes after them."], "at_300_k_microohm_cm": 178.0, "its_standard_error_over_the_cells": 3.0, "by_cell_microohm_cm": {"1": 183.0, "2": 180.0, "3": 186.0, "4": 181.0, "5": 166.0, "6": 172.0}, "at_other_broadenings_microohm_cm": {"0.05 eV": 182.0, "0.2 eV": 170.0, "0.4 eV": 161.0}, "notes_on_the_results": {"cautions": ["In cells 1, 2 and 3, the program found no broadening at which the conductivity is level at 300 K.", "Among the checked alloys that were calculated at 100 to 200 µΩ cm, one constant did as well as this method (22%), so a small difference from another such alloy may not be real."]}}, "thermal_conductivity": {"method": "The electrons' part is from the same Kubo–Greenwood sums, in r²SCAN without spin, by our plane-wave PAW DFT code. The vibrations' part is by the harmonic theory of Allen and Feldman, in r²SCAN without spin, by our plane-wave PAW DFT code. That relaxed the atoms of cells 1 and 2 again, and found the force constants by perturbation theory, at 500 eV and Γ with the levels smeared by 0.2 eV. They were interpolated to 4×4×4 wavevectors, and the theory's delta function was given a standard deviation of 0.54 to 0.55 meV. The structure is frozen at every temperature. Anharmonicity and the long free paths of sound waves are left out.", "known_error": "It failed our check on 17 totals from laboratories, with a root-mean-square error of the logarithm of 44%, against 42% for a guess from one resistivity for all. Without one paper's three Fe–Sn films, whose values are indirect, those are 27 and 39%. By a split made afterwards, the seven non-magnetic ones, all bulk glasses of Zr or Pd, give 9 and 15%, but are too few to judge by. The electrons' part has the resistivity's error. In five non-magnetic glasses the vibrations' part was 0.4 to 0.8 of what the measured total leaves after the Wiedemann–Franz law. Only room temperature was compared.", "total_at_300_k_w_per_m_k": 4.83, "electrons_part_at_300_k_w_per_m_k": 4.16, "their_lorenz_number_v2_per_k2": 2.46e-08, "vibrations_part_at_300_k_w_per_m_k": 0.67, "total_by_temperature_w_per_m_k": {"100 K": 1.89, "150 K": 2.66, "200 K": 3.39, "250 K": 4.11, "300 K": 4.83, "400 K": 6.26, "500 K": 7.72, "600 K": 9.2}}, "thermopower": {"method": "The same Kubo–Greenwood sums, in r²SCAN without spin, by our plane-wave PAW DFT code.", "known_error": "It isn't converged in the mesh or the broadening, and halving or doubling that flipped its sign in about a third of 270 alloys. In three papers' nine glasses, eight of them based on Ca or Ga, its sign was right, and its root-mean-square error was 4 µV/K, against 6 for guessing zero. It didn't follow their changes with composition.", "at_300_k_microvolt_per_k": 2.0, "its_standard_error_over_the_cells": 0.8, "at_other_broadenings_microvolt_per_k": {"0.05 eV": 1.9, "0.2 eV": 2.4}}, "density_of_states": {"method": "Our sums over the same levels, in r²SCAN without spin, by our plane-wave PAW DFT code, each broadened by exp(−x²/s²) with s = 0.15 eV, and counting both spins.", "known_error": "It wasn't checked against measurements. A measured Sommerfeld coefficient is larger than the bare one, by the electrons' coupling to vibrations and spins.", "at_the_fermi_level_per_ev_and_atom": 1.1, "bare_sommerfeld_coefficient_mj_per_k2_and_mole_of_atoms": 2.5, "by_depth_below_the_fermi_level_per_ev_and_atom": {"0.5 eV": 1.28, "1 eV": 1.14, "1.5 eV": 1.02, "2 eV": 1.37, "2.5 eV": 1.84, "3 eV": 1.75, "3.5 eV": 1.11, "4 eV": 0.37, "4.5 eV": 0.23, "5 eV": 0.16, "5.5 eV": 0.13, "6 eV": 0.11, "6.5 eV": 0.06, "7 eV": 0.03, "7.5 eV": 0.0, "8 eV": 0.0}}, "thermodynamics": {"method": "Our harmonic sums over the modes of cells 1 and 2, in r²SCAN without spin, by our plane-wave PAW DFT code, at constant volume and with no part for electrons or spins.", "known_error": "They weren't checked against measurements. They leave out anharmonicity, expansion, the glass transition and the configurational entropy.", "heat_capacity_j_per_g_k": {"100 K": 0.253, "150 K": 0.32, "200 K": 0.351, "250 K": 0.367, "300 K": 0.377, "400 K": 0.386, "500 K": 0.391, "600 K": 0.394}, "vibrational_entropy_at_300_k_j_per_k_and_mole_of_atoms": 33.9, "zero_point_energy_mev_per_atom": 30.9}, "run_times": ["r²SCAN ground state and Kubo–Greenwood sums in our DFT code, 6 runs (100 atoms): 331 to 413 s each on 16 vCPUs (AMD EPYC).", "r²SCAN relaxation, perturbation theory and Allen–Feldman sums in our DFT code, 2 runs (100 atoms): 897 to 1,048 s each on 16 vCPUs (AMD EPYC)."]}